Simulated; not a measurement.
{"material": "amorphous SiO₂/largely crystalline HfO₂ with an oxide layer of 75% Lu and 25% Ba", "family": "dipole layers between amorphous silica and largely crystalline hafnia", "design": {"dopant": "Lu", "codopant": "Ba", "share": 25}, "added_cations_1e14_per_cm2": {"Ba": 1.81, "Lu": 5.44}, "method": "Learned potentials made this structure. NEP89 quenched the two films, and PET-MAD relaxed them, and then, with every mass set to 25 u, melted the middle of the stack at 5000 K, held it at 3200 K for 4.5 ps, cooled it to 1400 K in 9 ps and then to 100 K, and relaxed it. r²SCAN at 500 eV (PAW, Γ point, dipole correction) then relaxed it for up to 12 steps, towards 0.12 eV/Å. Atoms tagged 0 stayed where the potentials put them, and those tagged 2 moved as one body. The undoped stacks' and crystalline oxides' values were calculated beforehand in the DFT code, with the same PAW files. A threshold shift is the vacuum step of a blank, which is the same stack with a layer of HfO₂, less this stack's.", "check_against_measurements": "This method missed its check: for six elements, differences between mean shifts were 0.32 V off, where 0.25 was allowed and predicting no change gives 0.44. That supports a large change's direction, and not its size. The other quantities are unchecked. No measured shift was compared for Ba. No measured shift was compared for Lu.", "limits": "There is no silicon channel, gate metal or fixed charge, and the layer was put at the interface by hand. The potentials have no explicit long-range electrostatics. PET-MAD's energies favour large dipoles more than r²SCAN's do, so it probably exaggerates differences between layers. The slab's free faces can set its gap. The melt's height is fixed by an assumed volume for each oxide, which the added thickness mostly repeats.", "note": "This is one small glass. Its step scatters from glass to glass by 0.6 to 1.2 V, depending on the layer, so only the mean of many is a prediction. A state's shares are as the DFT code divides it among the atoms, and another division would give other shares.", "zero_of_the_shifts": "The blank only adds HfO₂ to HfO₂, which should shift nothing, yet its vacuum step lies 0.26 ± 0.05 V from that of the stack with no layer, for an unknown cause. So the zero of these shifts is unsure by about that much, and those from the blank were mostly more negative than the measured ones.", "threshold_shift_of_all_cells_V": {"mean": -0.548, "standard_error": 0.073, "cells": 128, "mean_from_the_stack_with_no_layer": -0.284}, "r2SCAN": {"vacuum_step_hafnia_less_silica_eV": -1.507, "slab_gap_eV": 4.03, "highest_filled_state_shares": {"O": 0.84, "Si": 0.01, "Hf": 0.0, "Lu": 0.14, "Ba": 0.01}, "lowest_empty_state_shares": {"O": 0.4, "Si": 0.0, "Hf": 0.6, "Lu": 0.0, "Ba": 0.0}, "threshold_shift_V": -0.437, "largest_force_left_eV_per_angstrom": 0.036, "dopants": {"Ba": {"effective_coordination_number": 6.55, "oxygen_bond_angstrom": 2.778, "share_of_its_oxygens_on_Si": 0.62, "share_of_its_oxygens_on_Hf": 0.38}, "Lu": {"effective_coordination_number": 4.77, "oxygen_bond_angstrom": 2.178, "share_of_its_oxygens_on_Si": 0.65, "share_of_its_oxygens_on_Hf": 0.35}}, "Si_O_Si_bridges": 40, "oxygens_on_one_Si": 16, "O_O_bonds": 0}, "structure_from_the_learned_potentials": {"cell_angstrom": [10.5, 10.5, 29.0], "elements": "O O O O O Si Si O Si Si Si Si O O O O O O Si O O O Si O Si Si O Si Si O O O O O O Si O O O O Si O O O O Si Si Si O O O Si Si Si O O O O O O O Si O O O Si O O Si Si O O Hf Hf O Hf Hf O Hf O O O O O Hf O O O O Hf O O Hf Hf Hf Hf Hf O Hf O O Hf Hf O O O O O O O O Hf O O Hf O Hf O O O O O Hf O O Hf O O O O O Hf O O O O Hf O Hf O O O Hf O Lu O Ba O O Lu Lu Lu Lu O O Lu O O O O O O Ba", "tags": "1110001010101101001111000100110001011100111010110101001111011100011100002121211222111211111221211111222121112222222222212111111221222111211212221111111111111111111", "positions_angstrom": [[7.365, 0.916, 9.473], [1.074, 7.837, 9.531], [7.616, 4.509, 13.759], [3.056, 2.138, 5.168], [9.836, 2.84, 7.46], [6.588, 8.017, 8.417], [0.984, 8.442, 13.635], [6.633, 6.939, 7.213], [2.616, 8.203, 9.178], [5.746, 5.693, 6.725], [4.595, 4.293, 16.25], [9.728, 3.36, 5.906], [9.126, 9.877, 10.475], [4.739, 1.04, 13.915], [7.892, 8.933, 8.262], [9.963, 2.392, 12.697], [4.562, 0.267, 6.335], [6.863, 2.815, 7.4], [7.807, 6.862, 10.867], [8.717, 10.48, 13.127], [7.255, 5.454, 11.394], [6.59, 7.328, 9.863], [1.737, 2.535, 6.001], [1.404, 1.349, 7.077], [3.181, 6.99, 6.58], [0.3, 6.378, 9.815], [0.522, 5.616, 8.409], [4.098, 9.515, 7.201], [9.043, 9.315, 11.987], [2.205, 7.65, 12.938], [2.936, 9.624, 8.353], [5.341, 8.984, 8.09], [10.031, 4.957, 6.031], [6.089, 9.425, 13.668], [1.696, 6.51, 6.179], [9.278, 1.473, 13.773], [3.88, 9.653, 12.326], [3.414, 7.917, 10.551], [3.284, 7.019, 8.215], [5.412, 4.876, 8.086], [5.19, 10.468, 12.822], [0.516, 1.887, 9.541], [3.356, 4.61, 15.294], [1.871, 3.975, 6.77], [1.587, 9.832, 14.206], [6.883, 3.196, 5.806], [6.911, 4.172, 12.377], [1.334, 0.639, 15.158], [3.531, 8.483, 6.079], [7.417, 2.838, 11.497], [0.426, 2.668, 5.045], [3.579, 8.082, 12.177], [5.512, 3.273, 8.2], [0.095, 1.511, 8.033], [9.22, 6.702, 10.08], [7.995, 8.053, 11.977], [0.896, 5.337, 10.878], [5.321, 3.988, 12.571], [6.562, 4.777, 5.676], [5.83, 0.708, 11.523], [7.999, 1.834, 14.723], [8.452, 10.268, 9.045], [9.449, 0.382, 7.935], [4.343, 6.039, 6.0], [8.344, 2.953, 5.198], [6.575, 1.79, 10.592], [5.522, 2.766, 9.729], [4.69, 7.026, 12.629], [0.892, 5.282, 6.871], [4.426, 1.811, 5.958], [4.299, 2.592, 7.381], [5.72, 2.302, 5.11], [7.415, 1.798, 23.525], [0.592, 3.093, 19.709], [2.162, 0.654, 23.944], [9.195, 7.445, 16.092], [3.915, 1.805, 23.524], [5.628, 9.512, 20.298], [9.186, 10.316, 18.405], [2.16, 5.908, 23.952], [0.412, 3.058, 21.946], [9.162, 8.348, 23.893], [7.359, 9.288, 18.432], [0.488, 9.297, 18.456], [3.888, 3.301, 19.771], [5.667, 0.654, 23.948], [2.584, 3.222, 12.017], [0.274, 7.601, 14.838], [2.249, 9.568, 20.331], [7.249, 2.948, 19.767], [7.753, 1.293, 18.772], [0.41, 5.583, 22.137], [3.91, 7.058, 23.522], [1.953, 0.162, 18.648], [9.163, 9.716, 22.415], [5.728, 5.784, 18.458], [7.481, 7.936, 19.905], [5.68, 4.356, 20.211], [0.389, 7.847, 19.83], [9.15, 9.365, 20.261], [9.16, 5.906, 23.955], [0.412, 1.801, 23.525], [5.664, 9.719, 22.419], [0.067, 1.296, 18.908], [5.662, 5.91, 23.951], [10.253, 7.02, 17.845], [3.89, 9.915, 18.298], [2.194, 4.261, 20.349], [7.415, 0.333, 22.127], [5.662, 3.096, 23.899], [9.163, 3.093, 23.907], [2.162, 9.722, 22.416], [2.159, 8.349, 23.888], [0.412, 8.309, 21.935], [7.413, 7.055, 23.524], [0.412, 0.336, 22.129], [9.162, 4.465, 22.432], [7.422, 3.056, 21.946], [5.659, 8.35, 23.894], [4.221, 4.242, 17.9], [3.913, 8.31, 21.936], [7.356, 4.091, 18.131], [9.14, 5.346, 18.402], [2.179, 7.086, 19.604], [7.502, 7.921, 15.228], [5.861, 0.149, 18.594], [0.34, 4.28, 18.215], [7.417, 8.305, 21.938], [3.911, 5.582, 22.139], [1.862, 0.093, 16.613], [3.916, 0.336, 22.131], [5.662, 4.47, 22.429], [2.164, 3.095, 23.899], [5.415, 3.028, 15.735], [9.194, 6.682, 20.112], [9.12, 3.875, 20.163], [0.411, 7.057, 23.521], [5.702, 5.538, 16.228], [3.921, 8.175, 19.747], [9.161, 0.649, 23.945], [4.342, 7.135, 18.06], [7.414, 5.582, 22.138], [2.16, 4.468, 22.428], [3.914, 3.058, 21.942], [3.744, 2.973, 13.744], [5.886, 0.178, 16.574], [2.212, 6.576, 16.726], [8.882, 5.422, 16.317], [2.463, 1.706, 14.883], [3.98, 10.348, 15.699], [5.562, 7.292, 14.586], [7.472, 3.793, 15.666], [0.714, 3.157, 11.206], [7.47, 6.71, 18.222], [2.471, 2.016, 19.216], [7.434, 10.153, 15.21], [9.106, 9.556, 16.532], [10.469, 8.728, 12.417], [4.001, 8.319, 15.406], [10.324, 1.107, 14.99], [5.384, 1.889, 19.553], [5.683, 6.974, 20.141], [3.88, 5.099, 10.794]]}, "structure_after_r2SCAN": {"cell_angstrom": [10.5, 10.5, 29.0], "elements": "O O O O O Si Si O Si Si Si Si O O O O O O Si O O O Si O Si Si O Si Si O O O O O O Si O O O O Si O O O O Si Si Si O O O Si Si Si O O O O O O O Si O O O Si O O Si Si O O Hf Hf O Hf Hf O Hf O O O O O Hf O O O O Hf O O Hf Hf Hf Hf Hf O Hf O O Hf Hf O O O O O O O O Hf O O Hf O Hf O O O O O Hf O O Hf O O O O O Hf O O O O Hf O Hf O O O Hf O Lu O Ba O O Lu Lu Lu Lu O O Lu O O O O O O Ba", "tags": "1110001010101101001111000100110001011100111010110101001111011100011100002121211222111211111221211111222121112222222222212111111221222111211212221111111111111111111", "positions_angstrom": [[7.386, 0.932, 9.408], [1.091, 7.85, 9.52], [7.745, 4.494, 13.665], [3.056, 2.138, 5.168], [9.836, 2.84, 7.46], [6.588, 8.017, 8.417], [1.054, 8.373, 13.523], [6.633, 6.939, 7.213], [2.628, 8.213, 9.172], [5.746, 5.693, 6.725], [4.778, 4.286, 16.145], [9.728, 3.36, 5.906], [9.142, 9.879, 10.452], [4.906, 1.061, 13.847], [7.892, 8.933, 8.262], [10.082, 2.365, 12.656], [4.562, 0.267, 6.335], [6.863, 2.815, 7.4], [7.841, 6.859, 10.826], [8.906, 10.422, 13.107], [7.32, 5.431, 11.315], [6.594, 7.334, 9.865], [1.737, 2.535, 6.001], [1.404, 1.349, 7.077], [3.181, 6.99, 6.58], [0.319, 6.402, 9.802], [0.522, 5.616, 8.409], [4.098, 9.515, 7.201], [9.132, 9.262, 11.937], [2.323, 7.605, 12.897], [2.936, 9.624, 8.353], [5.341, 8.984, 8.09], [10.031, 4.957, 6.031], [6.229, 9.416, 13.582], [1.696, 6.51, 6.179], [9.431, 1.44, 13.738], [3.962, 9.659, 12.33], [3.462, 7.953, 10.522], [3.284, 7.019, 8.215], [5.412, 4.876, 8.086], [5.304, 10.462, 12.768], [0.535, 1.879, 9.531], [3.522, 4.587, 15.204], [1.871, 3.975, 6.77], [1.572, 9.8, 14.068], [6.883, 3.196, 5.806], [7.0, 4.158, 12.304], [1.465, 0.592, 15.05], [3.531, 8.483, 6.079], [7.497, 2.816, 11.44], [0.426, 2.668, 5.045], [3.676, 8.091, 12.138], [5.512, 3.273, 8.2], [0.095, 1.511, 8.033], [9.235, 6.728, 10.015], [8.049, 8.029, 11.954], [0.922, 5.387, 10.881], [5.415, 4.002, 12.508], [6.562, 4.777, 5.676], [5.905, 0.671, 11.444], [8.133, 1.805, 14.646], [8.456, 10.264, 9.028], [9.449, 0.382, 7.935], [4.343, 6.039, 6.0], [8.344, 2.953, 5.198], [6.621, 1.79, 10.544], [5.542, 2.771, 9.728], [4.814, 7.041, 12.532], [0.892, 5.282, 6.871], [4.426, 1.811, 5.958], [4.299, 2.592, 7.381], [5.72, 2.302, 5.11], [7.646, 1.784, 23.38], [0.831, 3.086, 19.558], [2.393, 0.641, 23.8], [9.332, 7.409, 16.012], [4.145, 1.791, 23.38], [5.852, 9.508, 20.16], [9.414, 10.314, 18.27], [2.39, 5.894, 23.808], [0.643, 3.044, 21.801], [9.393, 8.334, 23.749], [7.58, 9.286, 18.298], [0.703, 9.287, 18.327], [4.112, 3.288, 19.631], [5.898, 0.641, 23.803], [2.691, 3.264, 11.926], [0.373, 7.522, 14.724], [2.482, 9.583, 20.193], [7.464, 2.938, 19.631], [7.979, 1.292, 18.636], [0.641, 5.57, 21.993], [4.141, 7.044, 23.378], [2.164, 0.158, 18.515], [9.394, 9.702, 22.271], [5.942, 5.791, 18.33], [7.7, 7.928, 19.764], [5.902, 4.354, 20.078], [0.592, 7.83, 19.685], [9.374, 9.352, 20.119], [9.391, 5.892, 23.81], [0.642, 1.787, 23.381], [5.894, 9.706, 22.275], [0.298, 1.286, 18.772], [5.893, 5.897, 23.807], [10.454, 7.005, 17.737], [4.107, 9.922, 18.156], [2.423, 4.248, 20.211], [7.646, 0.319, 21.982], [5.892, 3.083, 23.755], [9.394, 3.079, 23.763], [2.392, 9.708, 22.271], [2.39, 8.336, 23.744], [0.642, 8.296, 21.791], [7.644, 7.042, 23.38], [0.642, 0.323, 21.985], [9.393, 4.452, 22.288], [7.652, 3.042, 21.802], [5.889, 8.337, 23.75], [4.424, 4.26, 17.791], [4.144, 8.296, 21.791], [7.556, 4.088, 18.007], [9.36, 5.314, 18.283], [2.394, 7.094, 19.494], [7.651, 7.895, 15.144], [6.089, 0.151, 18.466], [0.568, 4.272, 18.07], [7.648, 8.291, 21.793], [4.142, 5.569, 21.994], [2.047, 0.05, 16.485], [4.146, 0.322, 21.987], [5.893, 4.457, 22.285], [2.395, 3.082, 23.755], [5.59, 3.007, 15.666], [9.396, 6.654, 19.994], [9.348, 3.857, 20.016], [0.641, 7.044, 23.377], [5.883, 5.531, 16.096], [4.136, 8.183, 19.603], [9.392, 0.636, 23.801], [4.546, 7.134, 17.934], [7.645, 5.568, 21.994], [2.39, 4.455, 22.284], [4.145, 3.044, 21.798], [3.851, 2.972, 13.651], [6.083, 0.181, 16.465], [2.389, 6.569, 16.593], [9.08, 5.382, 16.209], [2.591, 1.642, 14.721], [4.161, 10.348, 15.624], [5.722, 7.279, 14.471], [7.646, 3.774, 15.576], [0.789, 3.194, 11.167], [7.692, 6.713, 18.071], [2.697, 2.026, 19.035], [7.603, 10.11, 15.121], [9.309, 9.524, 16.413], [10.553, 8.602, 12.278], [4.168, 8.32, 15.297], [10.467, 1.135, 14.978], [5.611, 1.89, 19.419], [5.904, 6.971, 20.003], [3.954, 5.149, 10.736]]}, "run_times": ["melt and quench of 2 cells with the learned potential PET-MAD, 64 runs (163 atoms): 1,997 to 6,034 s each on 4 vCPUs (AMD EPYC, Intel Xeon).", "r²SCAN relaxation, 128 runs (163 atoms): 150 to 2,032 s each on 16 vCPUs (AMD EPYC, Intel Xeon).", "HSE06 single point, 4 runs (163 atoms): 460 to 1,134 s each on 16 vCPUs (AMD EPYC, Intel Xeon)."]}